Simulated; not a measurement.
{"formula": "NpBr4F", "space_group": "I4/m", "property": "refractive index and optical absorption", "method": {"name": "r²SCAN+rVV10 by independent particles, moved to HSE06's gap, without excitons, local fields, phonons or spin–orbit coupling", "program": "dft", "known_error": "We have no test on magnets, and in our tests on 54 other crystals with direct gaps over 1.2 eV, it missed the refractive index measured below the gap by 3% on average."}, "notes": ["Spin–orbit coupling, which is left out, splits a partly filled f shell, and may change the gap and this spectrum markedly.", "The onsets share the error of HSE06's gap. We have no test on such magnets, and in our tests on four magnetic dioxides of actinides HSE06 missed the measured gap by 0.3 eV on average.", "Coordinates of k are in the reciprocal axes of the conventional cell.", "The remaining notes are on the crystal's structure and ground state.", "A partly filled 5f shell has several states in r²SCAN, and a calculation can end in one that is up to 0.1 eV per atom above the lowest, with another gap and another ranking of the magnetic orders.", "The ground state's moments on neptunium are the spins alone, without the orbital moments that spin–orbit coupling brings. The real moments on neptunium, and their order, may be quite different, or they may vanish.", "r²SCAN puts the filled 5f levels of neptunium too high and the empty ones too low, so the real gap may be much wider than r²SCAN's, as it was by 1.5 to 2 eV in our tests of three dioxides.", "r²SCAN+rVV10 can choose the wrong magnetic order, or give one to a crystal that really has none."], "caution": "Some of these results are doubtful; see the notes after them.", "structure": {"cell": {"a": 9.21, "c": 4.462}, "sites": [["Np", "2a", 0, 0, 0], ["Br", "8h", 0.0749, 0.2755, 0], ["F", "2b", 0, 0, 0.5]], "relaxed_in": "r²SCAN+rVV10", "starting_structure": "a calculated one from the Alexandria database"}, "values": {"refractive_index_at_long_wavelengths": 2.16, "electronic_permittivity": 4.68, "refractive_index_at_589_nm": 2.63, "refractive_index_at_589_nm_by_polarisation": {"across c": 2.96, "along c": 1.84}, "birefringence_at_long_wavelengths": 0.596, "birefringence_at_589_nm": 1.249, "abbe_number": null, "onset_of_direct_absorption_at_1_per_μm_eV": 1.83, "onset_above_band_gap_eV": 0.16, "onset_of_direct_absorption_at_10_per_μm_eV": 2.11, "direct_absorption_at_589_nm_per_μm": 9.8, "efficiency_of_an_ideal_solar_cell_0.5_μm_thick_by_direct_absorption_percent": 24.0}, "ground_state": {"method": "r²SCAN+rVV10", "program": "dft", "energy_above_hull_meV_per_atom": 63, "magnetic_order": "ferromagnetic", "kind_of_order_is_decided_in_this_method": false}, "notes_on_the_results": {"notes": ["Every transition is moved up by 0.76 eV, which makes the least direct gap 1.77 eV, as in HSE06. The band gap in HSE06 is 1.67 eV, and without phonons nothing is absorbed between the two.", "The transition across r²SCAN+rVV10's least direct gap, at the zone-boundary point k = (0.5, 0.5, 0), is forbidden or nearly so: its Kane energy 2|p|²/m is under 0.01 eV. The first transition at that point whose mean Kane energy is 1 eV or more lies 1.99 eV higher.", "The polarisations' onsets lie close together: their spread, from where one reaches 1 per μm to where all do, is 0.05 eV.", "Up to 9 eV, the mean ε₂, smoothed by 0.1 eV, has 5 peaks, of which the lowest in energy and the most prominent are 3.1 at 3.0 eV, 4.1 at 3.6 eV, 4.2 at 4.6 eV and 3.2 at 7.2 eV.", "Light of 589 nm lies above the direct gap, so the index there is the real part of a complex one, which we haven't tested and which can change fast with the wavelength. The mean index doesn't rise from 656 nm to 486, where it is 2.63 and 2.45, so it has no Abbe number.", "Sunlight (AM1.5G) offers 23.4 mA/cm² above the band gap of 1.67 eV, of which a film 500 nm thick on a mirror, with no reflection at its front, absorbs 19.1 by direct transitions. With only the radiative loss of a perfect absorber with that gap, a film's efficiency would be 24.0%.", "In a magnet one shift for all transitions is crude, and those within an ion's own shell, which colour many such crystals, are missing. Its magnetic order, with its orbitals, has less symmetry than the given structure, and so adds to any difference between polarisations. Domains, or warmth, would average that part out. Local fields would lower the index and the absorption most for light polarised perpendicular to its chains. With Np, spin–orbit coupling could lower the edge by anything from almost nothing to about 1.2 eV, and no value from this spectrum is corrected for that. If p, d or f levels of Np form a band edge, spin–orbit coupling mixes them, which can brighten a weak or forbidden transition, though not one that parity forbids. r²SCAN+rVV10 misplaces the f levels of Np, so the transitions from or to them are unreliable.", "The order of its spins splits polarisations that the given structure makes alike, so the spread of the onsets is unsure, and the birefringence may owe something to that order.", "The remaining notes are on the crystal's structure and ground state.", "The magnetic order is undecided, since an order that lay near or below parallel spins in rougher runs has no final run on this structure.", "A distortion to a lower symmetry shifts atoms by up to 0.02 Å, which is averaged out in the structure that is given."]}, "run_times": {"this_property": ["HSE06 single point with band energies, 2 runs (6 atoms, 45 k-points, bands at 9 k-points, spin-polarised): 2.9 to 6.6 min each on 16 vCPUs.", "PBEsol+U single point, 2 runs (6 atoms, 18 k-points, spin-polarised): 13 s to 1.7 min each on 4 vCPUs (Intel Xeon).", "PBEsol+U search for the lowest filling of the orbitals (6 atoms, 18 k-points, spin-polarised, light settings): 1.8 min on 4 vCPUs (Intel Xeon).", "r²SCAN+rVV10 single point with independent-particle optics, 2 runs (6 atoms, 196 k-points, spin-polarised): 57 s (1 k-point for the optics, 23 empty bands) and 83 s (46 empty bands, k·p interpolation between the k-points) on 16 vCPUs (AMD EPYC).", "Together these used 3.4 vCPU-hours."]}}